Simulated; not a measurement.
{"formula": "Ba2FeCmO6", "space_group": "Fm-3m", "property": "electric field gradients and quadrupole couplings", "method": {"name": "r²SCAN+U (U = 2.5 eV on Fe)", "program": "dft", "known_error": "In our tests on 74 crystals, none a known magnet or with a U, 83 quadrupole couplings lay typically 10% from the measured ones, but small ones can be far off, and in four salts with nearly degenerate d orbitals Fe's Mössbauer splittings were mostly 1.6 to 3 times too large."}, "notes": ["The gradients are for atoms at rest. Vzz is the tensor's principal value of largest size. A coupling is the size of eQVzz/h, for the isotope's tabulated quadrupole moment Q (Stone, IAEA, INDC(NDS)-0833, 2021).", "Spin–orbit coupling is left out, which can move the gradients at and beside Cm. In our tests it moved some heavy elements' by next to nothing, and Bi's in Bi₂Se₃ by over half.", "The gradients are those of the magnetic state, whose order, uneven filling of the orbitals or slight distortion can give a site a gradient or an asymmetry that the structure's symmetry forbids. Where it makes a site's atoms differ, the largest is given. An NQR line leaves out the hyperfine field of that order, which would split it.", "The remaining notes are on the crystal's structure and ground state.", "Nearly all the compounds of Cm from which the hull is built are copies of like elements' compounds, so a missing competing phase is likelier than usual.", "r²SCAN+U can choose the wrong magnetic order, or give one to a crystal that really has none."], "caution": "The crystal's structure or ground state is in some doubt; see the notes after the results.", "structure": {"cell": {"a": 8.319}, "sites": [["Ba", "8c", 0.25, 0.25, 0.25], ["Fe", "4a", 0, 0, 0], ["Cm", "4b", 0.5, 0.5, 0.5], ["O", "24e", 0.2375, 0, 0]], "relaxed_in": "r²SCAN+U (U = 2.5 eV on Fe)", "starting_structure": "a guess, made by putting other elements into another crystal's structure, with its cell estimated from like compounds, by learned potentials and a fit to DFT's volumes"}, "values": {"sites": {"Ba": {"Vzz_1e21_V_per_m2": 0.0}, "Fe": {"Vzz_1e21_V_per_m2": 0.0}, "Cm": {"Vzz_1e21_V_per_m2": 0.0}, "O": {"Vzz_1e21_V_per_m2": 8.1, "asymmetry": 0.0, "Vzz_axis": "along ⟨100⟩ (along its bonds to Cm and Fe)", "isotope": "17O", "quadrupole_coupling_size_MHz": 5.01, "highest_NQR_line_MHz": 1.5}}}, "ground_state": {"method": "r²SCAN+U", "program": "dft", "energy_above_hull_meV_per_atom": 0, "magnetic_order": "ferromagnetic"}, "notes_on_the_results": {"notes": ["Among the atoms of O, Vzz lies along 3 different directions.", "By Löwdin's projections, O's p orbital along the axis of Vzz holds 1.50 electrons, and the two across it 1.71 each on average. These counts move charge from anions to cations, so they compare only between sites with like neighbours, and to about 0.03 electron. In our tests such counts followed large changes of a gradient, but not always those of about 10%.", "The remaining notes are on the crystal's structure and ground state.", "The electrons with a U may settle in several states, and this is the lowest that a search found in this cell.", "The crystal comes out as a metal with its U, which suits insulators: a U favours moments, and an order of charges or orbitals that would open a gap can be missed."]}, "run_times": {"this_property": ["r²SCAN+U single point with electric field gradients, 2 runs (10 atoms, spin-polarised): 25 s (11×11×11 k-mesh) and 28 s (14×14×14 k-mesh) on 16 vCPUs (Intel Xeon).", "r²SCAN+U single point (10 atoms, 864 k-points, spin-polarised): 53 s on 4 vCPUs (Intel Xeon).", "Together these used 18 vCPU-minutes."]}}